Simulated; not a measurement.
{"formula": "NaNO2", "space_group": "Imm2", "property": "the optical frequencies, with the atoms that move in each", "method": {"name": "lattice dynamics at Γ, starting from the crystal as relaxed in AM05", "program": "VASP 6.6.1", "run_in": "AM05", "as_run": ["VASP calculated the vibrations at Γ from displacements in AM05, for the relaxed crystal."], "in_general": "The harmonic frequencies at the zone centre of the primitive cell are calculated in the ground state's own method and magnetic order, for a metal or an insulator. They leave out the longitudinal shift, anharmonicity and the rest of the zone, so they can't show that a crystal is stable. Against 15 or more crystals' measurements, r²SCAN's and HSE06's highest frequency was typically 2 or 3% off, more if soft. Our DFT code gives the force constants, or VASP the forces on displaced atoms, from which our own scripts take them. The scripts impose the crystal's symmetry and the acoustic sum rule, and find the modes."}, "notes": ["VASP calculated the vibrations at Γ from displacements in AM05, for the relaxed crystal."], "values": {"lowest_optical_vibration_at_Γ_in_cm⁻¹": 114, "highest_vibration_at_Γ_without_the_longitudinal_shift_in_cm⁻¹": 1347}, "structure": {"cell": {"a": 3.668, "b": 5.459, "c": 5.601}, "sites": [["Na", "2a", 0, 0, 0], ["N", "2a", 0, 0, 0.462], ["O", "4d", 0, 0.1942, 0.5833]], "relaxed_in": "AM05", "starting_structure": "a measured one from the Crystallography Open Database"}, "notes_on_the_results": {"notes": ["Optical vibrations at Γ in cm⁻¹, each with the element that has the largest share of its kinetic energy: 114 (100% O), 129 (65% Na), 147 (50% O), 167 (67% O), 190 (67% Na), 254 (60% N), 821 (81% O), 1251 (64% N), 1347 (52% N). In a polar crystal these are the transverse frequencies.", "Each element's frequency in cm⁻¹, if one of its atoms moved in every primitive cell, all in step, with the other atoms held, as a root mean square over sites and directions: Na 134, N 839 and O 587. That leaves out the forces between an atom and its own copies, the nearest 3.7 Å away, so an atom that moved alone could be far faster. The root mean square of all the frequencies at Γ, with the three acoustic ones as zero, is 594 cm⁻¹."]}, "run_times": {"this_calculation": ["VASP, AM05 forces in one displaced cell for Γ phonons, 10 runs (4 atoms, 256 k-points): 16 to 48 s each on 16 vCPUs, summing to 4.3 min."]}}